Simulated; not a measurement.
{"material": "AlN with Ca on 16.7% of the cation sites and Ta on 8.33% of the cation sites, stress-free", "series": ["AlN with 8 X on cation sites and 4 Ta on cation sites, in a cell of 48 formula units, stress-free: the element X changes", "AlN with 8 Ca on cation sites and 4 X on cation sites, in a cell of 48 formula units, stress-free: the element X changes", "AlN with 2n Ca on cation sites and n Ta on cation sites, in a cell of 48 formula units, stress-free: the number n changes"], "method": "Plane-wave PAW DFT in our DFT code, with static nuclei, in a neutral periodic cell of 48 formula units, Al36Ca8Ta4N48. Structures were searched with the learned potential PET-MAD, which also proposed the steps, and relaxed on r²SCAN+rVV10's forces at the k-point (¼, ¼, ¼). Values in r²SCAN, PBEsol and LDA are each relaxed again in that functional, on its own lattice, and HSE06's are single points on the r²SCAN+rVV10 structures. Energies, gaps and charges are taken on four k-points that include Γ, after a search for lower electronic states, which also tries spin in the main method, and in the others if the gap is narrow. A gap is between the last filled and the first empty level there, a defect's included. The smooth cutoff is centred at 570 eV, or 510 eV in HSE06. The cell's size and c/a are free, and it keeps its hexagonal or cubic shape. The cations are in one fixed quasi-random arrangement. Coordinations are Hoppe's effective ones, with their weighted bond lengths. The layered structure is the wurtzite's own cell, relaxed with each column's mean buckling held at zero, so it needn't be a minimum. Rock salt and zinc blende have a quasi-random arrangement of their own. Two cells' levels are lined up by the mean electrostatic potential at their N atoms. There is no vibrational, surface or interface energy.", "known_errors": ["The checks against measurements give mean differences, for r²SCAN+rVV10 unless another method is named. Our marks were set beforehand. A value's is in brackets, and changes between compositions or stresses have to be within 50% of their size, with 80% going the right way.", "The lattice constant a, against AlScN and GaScN films: 0.8% off on 13 values (mark 1%); the changes are 31% off; 9 of 9 go the right way. This met our marks.", "The ratio c/a, against AlScN, AlBN, GaScN and ZnMgO films: 0.9% off on 20 values (mark 1.5%); the changes are 33% off; 12 of 12 go the right way. This met our marks.", "The HSE06 gap, against AlScN, AlBN, AlYN and ZnMgO films: 12% off on 13 values (mark 10%); the changes are 39% off; 7 of 8 go the right way. This missed our marks.", "The dopant's share past which rock salt is lower than wurtzite, against where it first appears in films: 33% off on 4 values (mark 25%). This missed our marks. It's 49% against 35 to 40% in AlScN, 37% against 58% in ZnMgO, and 19% against 30% in AlCrN.", "Other dopants weren't checked, nor the effects of vacancies or strain.", "VASP's r²SCAN+rVV10 differs by 1% on 7 energies (of 339 meV per formula unit on average).", "In undoped crystals, on 33 energies (of 350 meV per formula unit on average), the differences from the RPA are 3% for r²SCAN+rVV10, 5% for r²SCAN, 9% for PBEsol, 6% for LDA and 4% for HSE06.", "A doped cell's stress-free phases are searched twice, the second time harder. So a lower form may remain.", "Another quasi-random arrangement of the dopants changed 36 energies between phases by 5% on average, and 27 meV per formula unit at most."], "energy_over_the_wurtzite_phase_meV_per_formula_unit": {"layered hexagonal (held flat)": {"r²SCAN+rVV10": 204.4, "r²SCAN": 215.0, "PBEsol": 159.9, "LDA": 152.4, "HSE06": 204.0, "methods_agree_on_the_sign": "yes"}, "rock salt": {"r²SCAN+rVV10": 259.4, "r²SCAN": 301.7, "PBEsol": 175.4, "LDA": 158.4, "HSE06": 267.1, "methods_agree_on_the_sign": "yes"}, "zinc blende": {"r²SCAN+rVV10": 116.2, "r²SCAN": 116.6, "PBEsol": 110.2, "LDA": 113.1, "HSE06": 121.0, "methods_agree_on_the_sign": "yes"}}, "lowest_of_these": {"r²SCAN+rVV10": "wurtzite", "r²SCAN": "wurtzite", "PBEsol": "wurtzite", "LDA": "wurtzite", "HSE06": "wurtzite"}, "changes": {"from": "AlN, stress-free", "the layered hexagonal (held flat) phase's energy over the wurtzite phase's, in meV per formula unit": {"r²SCAN+rVV10": -13.0, "r²SCAN": -12.4, "PBEsol": -24.8, "LDA": -28.8, "HSE06": -11.9, "methods_agree_on_the_sign": "yes"}, "the rock salt phase's energy over the wurtzite phase's, in meV per formula unit": {"r²SCAN+rVV10": -41.5, "r²SCAN": -40.5, "PBEsol": -33.3, "LDA": -35.6, "HSE06": -23.3, "methods_agree_on_the_sign": "yes"}, "the zinc blende phase's energy over the wurtzite phase's, in meV per formula unit": {"r²SCAN+rVV10": 68.3, "r²SCAN": 68.3, "PBEsol": 65.7, "LDA": 68.0, "HSE06": 68.7, "methods_agree_on_the_sign": "yes"}, "the wurtzite phase's gap, in eV": {"r²SCAN+rVV10": -2.89, "r²SCAN": -2.89, "PBEsol": -2.42, "LDA": -2.75, "HSE06": -2.82, "methods_agree_on_the_sign": "yes"}, "the wurtzite phase's last filled and first empty levels, in eV": {"HSE06": [1.12, -1.69]}}, "phases": {"wurtzite": {"search": "PET-MAD relaxed 51 starts, of which 51 kept this phase, and r²SCAN+rVV10 refined 2.", "r²SCAN+rVV10": {"a_A": 3.244, "c_A": 5.114, "c_over_a": 1.577, "mean_u": 0.3856, "least_and_most_buckling_of_a_column_A": [0.19, 0.75], "volume_per_cation_site_A3": 23.3, "by_element": {"Al": {"coordination": 3.9, "bond_A": 1.904, "bader_charge_e": 2.49}, "Ca": {"coordination": 4.0, "bond_A": 2.254, "bader_charge_e": 1.43}, "Ta": {"coordination": 3.9, "bond_A": 1.949, "bader_charge_e": 2.47}, "N": {"coordination": 3.5, "bond_A": 1.923, "bader_charge_e": -2.31}}}, "r²SCAN": {"a_A": 3.248, "c_A": 5.125}, "PBEsol": {"a_A": 3.25, "c_A": 5.111}, "LDA": {"a_A": 3.225, "c_A": 5.063}, "gap_eV": {"r²SCAN+rVV10": 2.0, "r²SCAN": 2.01, "PBEsol": 1.69, "LDA": 1.67, "HSE06": 2.81}}, "layered hexagonal (held flat)": {"r²SCAN+rVV10": {"a_A": 3.45, "c_A": 4.285, "c_over_a": 1.242, "mean_u": 0.5, "least_and_most_buckling_of_a_column_A": [0.0, 0.0], "volume_per_cation_site_A3": 22.09, "by_element": {"Al": {"coordination": 4.4, "bond_A": 1.967, "bader_charge_e": 2.5}, "Ca": {"coordination": 4.8, "bond_A": 2.238, "bader_charge_e": 1.4}, "Ta": {"coordination": 4.6, "bond_A": 2.013, "bader_charge_e": 2.53}, "N": {"coordination": 4.2, "bond_A": 1.993, "bader_charge_e": -2.32}}}, "r²SCAN": {"a_A": 3.457, "c_A": 4.29}, "PBEsol": {"a_A": 3.447, "c_A": 4.295}, "LDA": {"a_A": 3.419, "c_A": 4.256}, "gap_eV": {"r²SCAN+rVV10": 1.31, "r²SCAN": 1.34, "PBEsol": 0.98, "LDA": 0.92, "HSE06": 2.03}, "last_filled_and_first_empty_levels'_shifts_from_the_wurtzite_phase_eV": {"HSE06": [0.29, -0.49]}}, "rock salt": {"search": "PET-MAD relaxed 51 starts, of which 51 kept this phase, and r²SCAN+rVV10 refined 2.", "r²SCAN+rVV10": {"a_A": 4.249, "volume_per_cation_site_A3": 19.17, "by_element": {"Al": {"coordination": 5.2, "bond_A": 2.033, "bader_charge_e": 2.52}, "Ta": {"coordination": 5.7, "bond_A": 2.08, "bader_charge_e": 2.62}, "Ca": {"coordination": 5.8, "bond_A": 2.3, "bader_charge_e": 1.4}, "N": {"coordination": 5.1, "bond_A": 2.059, "bader_charge_e": -2.34}}}, "r²SCAN": {"a_A": 4.26}, "PBEsol": {"a_A": 4.246}, "LDA": {"a_A": 4.208}, "gap_eV": {"r²SCAN+rVV10": 1.75, "r²SCAN": 1.8, "PBEsol": 1.34, "LDA": 1.28, "HSE06": 2.48}, "last_filled_and_first_empty_levels'_shifts_from_the_wurtzite_phase_eV": {"HSE06": [-0.07, -0.4]}}, "zinc blende": {"search": "PET-MAD relaxed 67 starts, of which 67 kept this phase, and r²SCAN+rVV10 refined 4.", "r²SCAN+rVV10": {"a_A": 4.538, "volume_per_cation_site_A3": 23.37, "by_element": {"Al": {"coordination": 3.9, "bond_A": 1.903, "bader_charge_e": 2.48}, "Ta": {"coordination": 4.1, "bond_A": 1.962, "bader_charge_e": 2.47}, "Ca": {"coordination": 3.8, "bond_A": 2.278, "bader_charge_e": 1.42}, "N": {"coordination": 3.5, "bond_A": 1.917, "bader_charge_e": -2.3}}}, "r²SCAN": {"a_A": 4.546}, "PBEsol": {"a_A": 4.544}, "LDA": {"a_A": 4.506}, "gap_eV": {"r²SCAN+rVV10": 0.96, "r²SCAN": 0.99, "PBEsol": 0.72, "LDA": 0.67, "HSE06": 1.67}, "last_filled_and_first_empty_levels'_shifts_from_the_wurtzite_phase_eV": {"HSE06": [0.43, -0.72]}}}, "r²SCAN+rVV10_structure_of_the_wurtzite_phase": {"cell_A": [[9.731, 0.0, 0.0], [0.0, 11.236, 0.0], [0.0, 0.0, 10.228]], "fractional_positions": {"Al": "0.9995 0.0047 0.9945; 0.1556 0.2555 0.9947; 0.9971 0.1590 0.2439; 0.1565 0.4134 0.2454; 0.9927 0.0008 0.5007; 0.1455 0.2550 0.4908; 0.9919 0.1687 0.7501; 0.1528 0.4185 0.7582; 0.9962 0.5021 0.9968; 0.0050 0.6633 0.2596; 0.1603 0.9241 0.2651; 0.9901 0.4933 0.5048; 0.1528 0.7540 0.5018; 0.9879 0.6604 0.7463; 0.1564 0.9261 0.7526; 0.3292 0.1759 0.2695; 0.5077 0.4124 0.2622; 0.5112 0.2484 0.4810; 0.3306 0.4970 0.0048; 0.5056 0.7463 0.9902; 0.5067 0.9259 0.2665; 0.5127 0.7498 0.5036; 0.5079 0.9142 0.7478; 0.8314 0.2461 0.9935; 0.6738 0.1560 0.2617; 0.6782 0.9938 0.5019; 0.8347 0.2487 0.5026; 0.6766 0.1610 0.7393; 0.8377 0.4162 0.7516; 0.6684 0.5059 0.9977; 0.8369 0.7477 0.9882; 0.8389 0.9225 0.2556; 0.6809 0.4942 0.5115; 0.8409 0.7535 0.5029; 0.6808 0.6679 0.7538; 0.8418 0.9152 0.7498", "Ca": "0.1434 0.7573 0.9981; 0.3357 0.0105 0.0006; 0.5022 0.2517 0.0120; 0.3350 0.9978 0.4833; 0.5086 0.4092 0.7545; 0.3234 0.4824 0.4913; 0.6749 0.9987 0.9922; 0.8418 0.4078 0.2426", "Ta": "0.3264 0.1680 0.7247; 0.3320 0.6718 0.2550; 0.3317 0.6718 0.7558; 0.6718 0.6757 0.2487", "N": "0.0032 0.9959 0.1880; 0.1661 0.2480 0.1845; 0.9942 0.1608 0.4342; 0.1254 0.4065 0.4228; 0.9968 0.0070 0.6862; 0.1494 0.2599 0.6809; 0.9978 0.1715 0.9370; 0.1622 0.4202 0.9450; 0.0262 0.5193 0.1768; 0.1671 0.7555 0.2210; 0.9969 0.6606 0.4469; 0.1353 0.9064 0.4440; 0.0003 0.4988 0.6921; 0.1582 0.7534 0.6961; 0.9705 0.6491 0.9236; 0.1503 0.9366 0.9270; 0.3339 0.0042 0.2389; 0.5047 0.2458 0.2351; 0.3230 0.2017 0.4527; 0.5322 0.4128 0.4447; 0.3331 0.9934 0.7083; 0.5062 0.2215 0.6696; 0.3101 0.1959 0.9053; 0.5002 0.4421 0.9713; 0.3324 0.4981 0.2123; 0.4979 0.7592 0.1885; 0.3359 0.6899 0.4426; 0.5324 0.8998 0.4447; 0.3063 0.5132 0.7105; 0.5094 0.7413 0.6872; 0.3439 0.6581 0.9459; 0.4974 0.8905 0.9219; 0.6691 0.9935 0.2154; 0.8306 0.2177 0.1779; 0.6769 0.1580 0.4484; 0.8330 0.4117 0.4625; 0.6746 0.9926 0.6918; 0.8363 0.2516 0.6879; 0.6824 0.1815 0.9136; 0.8321 0.4157 0.9512; 0.6501 0.5186 0.1909; 0.8452 0.7508 0.1900; 0.6746 0.6629 0.4395; 0.8380 0.9122 0.4420; 0.6935 0.5143 0.6937; 0.8353 0.7534 0.6861; 0.6706 0.6693 0.9457; 0.8616 0.9013 0.9318"}}, "run_times": ["one phase's search with PET-MAD, and its r²SCAN+rVV10 relaxations in our DFT code, 6 runs (96 atoms): 114 to 772 s each on 8 vCPUs (AMD EPYC, Intel Xeon).", "one route's r²SCAN+rVV10 relaxations and elastic bands in our DFT code, with starts and steps from PET-MAD (96 atoms): 1,094 s on 8 vCPUs (Intel Xeon).", "r²SCAN+rVV10 single points in our DFT code, with a search for lower electronic states and Bader charges (96 atoms): 936 s on 8 vCPUs (AMD EPYC).", "the phases, bands and saddle relaxed again in r²SCAN, in our DFT code, with steps from PET-MAD (96 atoms): 1,538 s on 8 vCPUs (Intel Xeon).", "r²SCAN single points in our DFT code, with a search for lower electronic states (96 atoms): 1,683 s on 8 vCPUs (Intel Xeon).", "the phases, bands and saddle relaxed again in PBEsol, in our DFT code, with steps from PET-MAD (96 atoms): 560 s on 8 vCPUs (Intel Xeon).", "PBEsol single points in our DFT code, with a search for lower electronic states (96 atoms): 165 s on 8 vCPUs (Intel Xeon).", "the phases, bands and saddle relaxed again in LDA, in our DFT code, with steps from PET-MAD (96 atoms): 462 s on 8 vCPUs (Intel Xeon).", "LDA single points in our DFT code, with a search for lower electronic states (96 atoms): 359 s on 8 vCPUs (Intel Xeon).", "HSE06 single points in our DFT code, with a search for lower electronic states (96 atoms): 7,768 s on 16 vCPUs (Intel Xeon)."]}